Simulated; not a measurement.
{"material": "amorphous Be₀.₇Ga₀.₃O₁.₁₅ on GaN", "family": "amorphous insulators on GaN and silicon carbide", "design": {"channel": "GaN", "host": "Be", "guest": "Ga", "share": 0.3, "nitrogen": 0}, "what": "band alignment of amorphous Be₀.₇Ga₀.₃O₁.₁₅ on GaN(0001)", "method": "The line-up is the mean of 10 stacks in r²SCAN, and the insulator's edges are the median of 6 vibrating cells in dielectric-dependent PBE0. All were quenched with the learned potential PET-MAD. The channel's edges are HSE06's, with spin–orbit coupling. The code is our DFT code, but for the channel's lattice and spin–orbit shift and the permittivity, which are VASP's. The interfaces are abrupt, with no interlayer. A stack has a gap if r²SCAN gives it over 0.3 eV at its one k-point. The others are averaged in, and the barriers are unsound if they are the majority. The optical permittivity is from r²SCAN in VASP.", "check_against_measurements": {"summary": "Barriers for holes were compared with 18 photoemission values from three groups, mostly of simple oxides on GaN. A change of insulator within one group's values was 0.63 eV off, against 1.03 eV for predicting no change, but among the metal oxides alone it was hardly better than predicting no change. Barriers for electrons failed the same check (1.6 eV off, no better than no change), and oxynitrides, the interface's own dipole and the other properties are unchecked.", "properties": {"barrier for holes": {"bar": "missed, with an error in a change of 0.63 eV, where 0.5 was allowed and predicting no change gives 1.03", "least_change_taken_as_resolved": "0.65 eV"}}, "failed": {"barrier for electrons": "an error in a change of 1.63 eV, against a bar of 0.50 and 1.60 for predicting no change"}}, "known_limit": "Against 12 measured cases on GaN and SiC, ten of this method's conduction edges were within about 0.8 eV, as often high as low. MgO's was about 3 eV too low, and that of an oxide of Al and Ti 1.5 eV too high. So a change in the barrier for electrons between insulators was no better than predicting none.", "caveats": ["By our own rule, a cell is partly crystallised if its cations' strongest Bragg peak is over half a perfect crystal's. Glassy ones have 0.15 to 0.4 of it, and some lie between.", "The hybrid's gaps of these glasses can miss those of real films by about 2 eV either way. Silica's is 9.9 eV against a measured 8.9 (Afanas'ev and Stesmans, 2000), and MgO's barriers on GaN are 2.3 eV for holes and 0.1 for electrons, against a measured 1.2 and 2.8 (Supardan and colleagues, 2019)."], "percent_of_stacks_with_a_gap": 100.0, "channel_gap_ev": 3.154, "values": {"electron_barrier_ev": 1.717, "hole_barrier_ev": 1.61, "insulator_gap_ev": 6.481, "density_g_cm3": 3.323, "optical_permittivity": 2.803}, "standard_errors_of_sampling": {"electron_barrier_ev": 0.136, "hole_barrier_ev": 0.123, "insulator_gap_ev": 0.103, "density_g_cm3": 0.033, "optical_permittivity": 0.016}, "partly_crystallised_but_counted_with_the_rest": {"stacks": "0 of 10", "cells_of_the_glass": "0 of 6"}, "definitions": "The barrier for holes is the channel's valence edge less the insulator's, and that for electrons is the insulator's conduction edge less the channel's. By our own rule, the glass's valence edge passes over one filled level for every 20 anions, which in oxides usually puts it 0.2 to 0.7 eV under the highest, and with nitrogen can put it further. Its conduction edge passes over up to as many empty levels that are spread over fewer than ten atoms.", "run_times": ["r²SCAN and HSE06 on the channel's crystal in our DFT code (4 atoms): 11 s on 16 vCPUs (Intel Xeon).", "melt, quench and vibrations of the glass with PET-MAD, 6 runs (142 atoms): 1,276 to 2,958 s each on 4 vCPUs (AMD EPYC, Intel Xeon).", "r²SCAN relaxation of the glass in our DFT code, 6 runs (142 atoms): 144 to 453 s each on 16 vCPUs (AMD EPYC).", "levels of the glass in our DFT code, once with HSE06 and twice with dielectric-dependent PBE0, 6 runs (142 atoms): 230 to 778 s each on 16 vCPUs (AMD EPYC, Intel Xeon).", "melt and quench of the insulator on the channel with PET-MAD, 10 runs (321 atoms): 664 to 4,198 s each on 16 vCPUs (AMD EPYC, Intel Xeon).", "r²SCAN relaxation of the stack in our DFT code, 10 runs (411 atoms): 294 to 459 s each on 16 vCPUs (AMD EPYC, Intel Xeon)."]}